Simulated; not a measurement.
{"formula": "PaFeSi", "space_group": "Cmcm", "property": "optical response and colour of a metal", "method": {"name": "r²SCAN", "program": "dft", "known_error": "In our tests on 21 metals, its reflectance near 633 nm missed the measured one by 4 percentage points in the median, but by 19 to 28 in copper, TiN and AuAl₂, and in an earlier test by 38 in VN."}, "notes": ["The spectrum is that of independent particles, without local fields or spin–orbit coupling. The free electrons' damping isn't calculated, but taken as 0.1 eV. The transitions between bands are smeared by 0.1 eV, and their lifetimes, which would smooth peaks and dips, are left out.", "A reflectance is a flat surface's at normal incidence, and the colour is that of its mirror reflection in daylight. They and ε are means over polarisations. The film is free-standing and has that mean ε, and the sunlight is AM1.5G. The sphere is far smaller than the wavelength, and a value for a range is a mean over photon energy.", "Correlation, which makes the electrons of a narrow f band heavier, is left out, so the real plasma energies are probably lower. r²SCAN misplaces the f levels of Pa, so the transitions from or to them are unreliable.", "The lowest plasmon is taken as the first energy at which ε₁ rises through zero with an ε₂ under 2, or under 5 if that zero is sharp. The strongest peak of energy loss can lie far higher. Over 8 eV ε₁ often grazes zero, so the plasmon can be many eV wide, and another zero could have counted. Its energy hasn't been tested against measurement.", "The remaining notes are on the crystal's structure and ground state.", "Few compounds of Pa have been made, so a missing competing phase is likelier than usual.", "DFT can miss strong correlation in the 5f bands of protactinium, so the real states at the Fermi level may be quite different."], "values": {"unscreened_plasma_energy_of_free_electrons_eV": 3.47, "least_unscreened_plasma_energy_over_polarisations_eV": 3.06, "polarisation_of_plasmon_and_onset": "along c", "lowest_plasmon_eV": 17.61, "interband_onset_eV": null, "reflectance_percent": {"450 nm": 54, "550 nm": 53, "633 nm": 55, "650 nm": 56}, "permittivity_at_633_nm": {"ε1": 4.3, "ε2": 26}, "interband_ε2": {"0.5 eV": 38, "0.75 eV": 64, "1 eV": 42, "1.25 eV": 29, "1.5 eV": 27, "2 eV": 25, "3 eV": 20, "5 eV": 10}, "colour_CIELAB": {"L*": 78, "a*": 0, "b*": 0, "C*": 0}, "sunlight_absorbed_by_an_opaque_piece_percent": 43, "daylight_through_a_10_nm_film_percent": 18, "width_of_hyperbolic_range_eV": 0.0, "absorption_of_a_small_sphere_in_water_um2_per_um3": {"400 to 700 nm": 11, "700 to 1350 nm": 4.2}, "mean_interband_ε2_from_800_to_2500_nm": 42}, "structure": {"cell": {"a": 4.4, "b": 6.325, "c": 7.414}, "sites": [["Pa", "4a", 0, 0, 0], ["Fe", "4c", 0, 0.2461, 0.25], ["Si", "4c", 0, 0.6195, 0.25]], "relaxed_in": "r²SCAN", "starting_structure": "a calculated one from the Alexandria database"}, "ground_state": {"method": "r²SCAN", "program": "dft", "energy_above_hull_meV_per_atom": 0, "magnetic_order": "none"}, "notes_on_the_results": {"notes": ["The free electrons' plasma energy is 3.47 eV (3.6 along a, 3.1 along b and 3.7 along c). The plasmon is given for light polarised along c, where the crystal conducts best. That polarisation's ε₁ first rises through zero at 0.37 eV, but with an ε₂ of 57 that is too damped to count as a plasmon. The lowest zero that is sharp, or has little loss, is the plasmon at 17.61 eV.", "Up to 8 eV, the mean ε₂ of the transitions between bands has a local peak of 64 at 0.8 eV. For light polarised along c, the ε₂ of the transitions between bands is already over 1 at 0.3 eV, the lowest energy that is looked at, so no onset is given. A clear window, in which it stays under 1 just above the plasmon, is looked for only where the plasmon lies under 5 eV.", "At 633 nm, by axis, ε is 7.3 + 24i along a, 5.8 + 34i along b and −0.24 + 20i along c. Depending on the polarisation, it reflects 53% along a, 60% along b and 54% along c, a contrast of 7 points.", "The absorption of a small sphere of it in water has no strong, clear peak between 0.5 and 5 eV, but rises to 49 μm² per μm³ by 5 eV. The sphere's plasmon needs ε₁ near −3.5 and a small ε₂.", "From 3.06 eV to 4.29 eV, ε₁ is negative for one polarisation and positive for another, and that is the widest of several such stretches. But to count as hyperbolic it has to be larger in size than ε₂ in both, and no such range is 0.05 eV wide. Within that stretch it comes nearest at 3.13 eV, where ε is 0.00 + 14i along a, −1.8 + 22i along b and 2.2 + 25i along c."]}, "run_times": {"this_property": ["r²SCAN single point with independent-particle optics (6 atoms, 640 k-points, 320-point k-mesh for the optics, 100 bands, k·p interpolation between the k-points): 87 s on 4 vCPUs (Intel Xeon)."]}}